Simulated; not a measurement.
{"formula": "Mg2Al2Se5", "space_group": "P-3m1", "property": "point defect", "of": {"defect": "Se on Al's site"}, "method": {"name": "r²SCAN+rVV10 supercell at one k-point, searched from several starting structures in PBEsol, corrected for its size, and set against HSE06's band edges", "program": "VASP 6.6.1, with our DFT code for the band edges and the permittivity, and pydefect 0.10.1 for the correction", "known_error": "This sort of defect wasn't checked systematically, but donors' levels deeper than 0.1 eV were 0.4 eV from measured ones on average, and anion vacancies' 0.6 eV, and localised holes were up to 0.8 eV too deep; formation energies were 0.5 eV off for Schottky and Frenkel pairs, nearly all in halides, and a like calculation of neutral oxygen vacancies was 0.8 eV off."}, "notes": ["Charges from +3 to −3 were calculated, in a supercell of 63 atoms whose images lie 10.2 Å apart. There, at one mean-value k-point, away from Γ, VASP relaxed 26 defect structures with PBEsol, and then, with r²SCAN+rVV10, the best at each charge that the defect held. A relaxation stops, often at its first step in the second functional, once it is predicted to gain under 4 meV more in the first or 8 meV in the second, and that gain is counted. One that runs out of steps may have up to 50 meV left. The size correction (after Kumagai and Oba) uses a static permittivity of 7.3 to 10.5 by axis.", "Only the nearest neighbours are listed, so longer bonds may be left out.", "The remaining notes are on the crystal's structure and ground state.", "The gap in r²SCAN+rVV10 is typically 20 to 30% too narrow, by our tests."], "values": {"host_band_gap_eV": 2.13, "stable_charges": [0, -1, -3], "further_charges_may_be_stable": true, "transition_levels": [{"charges": "0/-1", "above_valence_band_eV": 0.72, "below_conduction_band_eV": 1.42, "kind": "hole localised at the defect"}, {"charges": "-1/-3", "above_valence_band_eV": 1.6, "below_conduction_band_eV": 0.54}], "formation_energy_with_fermi_level_at_valence_band_top_eV": {"+1": 1.2, "0": 1.2, "-1": 1.92, "-2": 3.58, "-3": 5.12}, "formation_energy_with_fermi_level_in_mid_gap_eV": 0.85, "growth_for_these_energies": {"favours_the_defect": "most", "chemical_potentials_from_elements_at_0_K_eV": {"Se": -0.07, "Al": -2.46}, "in_equilibrium_with": ["the phases into which the crystal would decompose, in its place", "solid MgSe from the Materials Project", "solid MgAl₂Se₄ (structure by analogy)", "solid MgSe₂ from the Materials Project"]}, "opposite_growth": {"chemical_potentials_from_elements_at_0_K_eV": {"Se": -1.71, "Al": 0.0}, "in_equilibrium_with": ["the phases into which the crystal would decompose, in its place", "elemental Al", "solid MgSe from the Materials Project", "solid MgAl₂Se₄ (structure by analogy)"], "adds_to_formation_energy_eV": 4.1}, "unpaired_electrons": {"0": 1, "-1": 0, "-3": 0}, "capture_of_a_carrier": {"charge_before": 0, "captures": "electron", "zero_phonon_line_eV": 1.42, "relaxation_energy_eV": 0.65, "mean_phonon_energy_meV": 26, "huang_rhys_factor": 25.4, "classical_barrier_to_nonradiative_capture_eV": 0.23, "emission_peak_if_radiative_eV": 0.77, "emission_width_at_300_K_eV": 0.45}}, "structure": {"cell": {"a": 3.873, "c": 16.034}, "sites": [["Mg", "2d", "1/3", "2/3", 0.099], ["Al", "2d", "1/3", "2/3", 0.67], ["Se", "1a", 0, 0, 0], ["Se", "2d", "1/3", "2/3", 0.3956], ["Se", "2d", "1/3", "2/3", 0.8126]], "relaxed_in": "r²SCAN+rVV10", "starting_structure": "a calculated one from the Materials Project"}, "ground_state": {"method": "r²SCAN+rVV10", "program": "our DFT code", "energy_above_hull_meV_per_atom": 17, "magnetic_order": "none"}, "notes_on_the_results": {"notes": ["Aligned by the mean electrostatic potential, HSE06's valence-band top lies 0.30 eV below r²SCAN+rVV10's, and its conduction-band bottom 0.02 eV above r²SCAN+rVV10's, whose gap is 1.81 eV with the supercell's settings. Unless it is said below, a deep level stays put while those edges move, so its depth changes by that edge's shift.", "At the level (0/−1) the hole is localised on a pair of Se that were 3.49 Å apart. Its energy is taken from the orbital that it empties, in the distorted cell with that orbital filled, since r²SCAN would spread it out, and moves with the valence-band top from r²SCAN to HSE06. The level (−1/−3) takes more than one electron at once, but there the charge −2 lies 0.06 eV higher, so near that a negative U isn't shown. It isn't known whether the defect can turn positive, since no starting structure put a second hole into the first one's distortion.", "At a charge of −1, it has 3 Se at 2.36 to 2.69 Å, where Al had 4 Se at 2.29 to 2.47 Å (of which 1 Se is now 3.49 Å away), and lies 0.7 Å off the site. At a charge of −3, it has 2 Se at 2.46 to 2.76 Å and 2 Al at 2.56 Å, where Al had 4 Se at 2.29 to 2.47 Å (of which 2 Se are now 3.53 to 3.55 Å away), and lies 1.2 Å off the site, and one Se atom has moved 1.1 Å away from the defect's site. At a charge of 0 the defect has the localised hole. It is shared by two Se, which close from 3.49 to 3.14 Å and hold 41% and 25% of its orbital.", "At a charge of +1 it or the atoms near it can rearrange, but the best such structure that was found misses being stable by 0.00 eV where it comes nearest: it has 2 Se at 2.24 to 2.68 Å, where Al had 4 Se at 2.29 to 2.47 Å (of which 2 Se are now 2.76 to 2.78 Å away).", "These energies put the crystal 17 meV per atom above its competing phases of other formulas, which is within the functional's error, so it is taken as level with them, which narrows the chemical potentials' range or fixes them.", "At a charge of 0 the defect can capture an electron from the conduction-band bottom, which frees 1.42 eV. The atoms then move, by 3.6 amu^½ Å in mass-weighted distance, and give 0.65 eV to phonons, so the emission peaks at 0.77 eV. Of that relaxation, 0.16 eV is the correction for the cell's size, mostly for the ions' polarisation beyond it. The motion and its forces are only those within the cell. By the forces that set off that motion, the phonons' mean energy is 26 meV, and so the Huang–Rhys factor is 25. That makes the band 0.30 eV wide at half its height in the cold, and 0.45 eV at 300 K. The two states' parabolas cross 0.23 eV up, which is the classical barrier to capture without light. Any error in HSE06's gap passes into these energies. Stiff modes rule the phonons' mean energy, so the Huang–Rhys factor is a lower bound. In our tests in GaN, this method's emission peaks were 0.15 to 0.9 eV too low.", "With the Fermi level less than 0.43 eV below the conduction-band bottom its energy is below zero, so it would form until it had pushed the Fermi level back."]}, "run_times": {"this_property": ["Our DFT code, r²SCAN single point, 2 runs (9 atoms): 9 s (72 k-points) and 9 s (225 k-points) on 4 vCPUs (AMD EPYC).", "Our DFT code, r²SCAN single point with band energies, 2 runs (9 atoms, 72 k-points): 9 s (bands at 3 k-points) and 12 s (bands at 55 k-points) on 4 vCPUs (AMD EPYC).", "Our DFT code, HSE06 single point with band energies (9 atoms, 72 k-points, bands at 1 k-point): 37 s on 16 vCPUs (AMD EPYC).", "Our DFT code, r²SCAN single point with band energies (9 atoms, 144 k-points, bands at 4 k-points): 7 s on 4 vCPUs (AMD EPYC).", "Our DFT code, r²SCAN DFPT Γ-point phonons, permittivity and Born charges with their ground state (9 atoms, 98 k-points, 300-point k-mesh for the density and further k-points of its own for the field's response): 44 s on 16 vCPUs (AMD EPYC).", "pydefect, finite-size charge corrections, 34 runs: 2 to 6 s each on 4 vCPUs (AMD EPYC), summing to 2.2 min.", "Its runs, timed or not, include those on the perfect crystal, and any on an element, but not those behind its hull of competing phases."]}}